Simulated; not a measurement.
{"defect": "a dangling bond on Si, backed by two Si and one Ge (a model of the Pb1 centre)", "passivant": "N in place of the Si", "place": "1.0 Å into the Si₀.₇₅Ge₀.₂₅ from interface 1, strained Si₀.₇₅Ge₀.₂₅(001) under SiO₂", "stack": "SiO₂ on strained Si₀.₇₅Ge₀.₂₅(001)", "series": ["one dangling bond's passivants (at H109, a dangling bond on Si, backed by two Si and one Ge (a model of the Pb1 centre)) in a stack of SiO₂ on strained Si₀.₇₅Ge₀.₂₅(001), by the passivant", "N in place of the Si on the dangling bonds in a stack of SiO₂ on strained Si₀.₇₅Ge₀.₂₅(001)"], "model": "The clean cell has 208 atoms and is 10.9 × 10.9 Å in the plane. It repeats 18 Å of Si₀.₇₅Ge₀.₂₅ and 12 Å of amorphous SiO₂, with no vacuum. In the plane the Si₀.₇₅Ge₀.₂₅ has r²SCAN's lattice constant of Si (a = 5.444 Å). The alloy is ordered, but its atoms that bond to the film's anions are all Si, and so are those that bear H. Its band edges are those of a 16-atom cell of another order, which in r²SCAN lay within 0.06 eV (about 10% of the gap) of the mean of six random 64-atom ones. The film is one small, fully bonded network of about 2.2 g/cm³, which stands in for the glass. The channel's atoms with one, two and three bonds to O number 2, 5 and 2 at interface 1, and 2, 5 and 0 at interface 2. The cell has the bonds of a model of SiO₂ on Si(001). That is one of 48 networks that were annealed by switching bonds under a model of springs, with six H atoms on chosen sorts of site. The learned potential PET-MAD relaxed the lowest, and r²SCAN chose among eight for a low energy, a clean gap, a small field in the channel and a usual density. The cell was aged until 47 anneals and pushes with PET-MAD proposed nothing that r²SCAN put 0.01 eV lower. r²SCAN then relaxed its atoms and its period. A real interface has many local structures, and this is only one. The disorder of so small a cell leaves a built-in field of about 0.5 V/nm in the film, in HSE06, which shifts its levels with depth. The alloy's order has two planes of pure Si and two of half Ge in turn, which a trend with depth will follow. The three planes beside interface 2 have no Ge.", "method": "Plane-wave PAW DFT in our DFT code, with waves that fade out about a cutoff of 510 eV and end at 561, the one k-point (¼, ¼, ¼) and 0.01 eV of Gaussian smearing. The meta-GGA r²SCAN and the screened hybrid HSE06 each relaxed all the atoms, at a fixed lattice. The learned potential PET-MAD, which knows no charge, relaxed 12 starts of the bare defect and 17 with the passivant, and proposed their forms. Rough neutral single points, and then the relaxed states' orbitals, suggested which charges could be stable with the Fermi level between about -1.6 and 2.5 eV on HSE06's scale below. No charge past ±4 was tried, nor past ±2 in a cell that differs from the clean one only by an O atom or an added H. r²SCAN relaxed the likeliest forms, and any that were built by rule, with the charge +1, 0 or −1 when bare and +2, +1, 0, −1 or −2 with the passivant. HSE06 relaxed the lowest of them, and further starts. Each charge's lowest state was then solved again with a free spin and a search for lower electronic states. A charge counts only if it stays at the defect, and its periodic images are removed by this study's own solution of Komsa and Pasquarello's model for layered dielectrics. The single points are only of the charges that HSE06 holds. So small a cell can't show a shallow level. A layer's band edges are calculated apart, in the same functional on a k-mesh, and lined up by the potential at its inner atoms. They are the bulk material's, and lack a thin layer's confinement, though a monolayer's are those of the lone sheet. A crystal's have r²SCAN's shift from spin–orbit coupling, which nothing else has, and a glass's lie in the tails of its bands. No energy has vibrations or temperature.", "known_errors": "Against 10 measured activation energies of H₂'s reaction with dangling bonds and of the H's loss, with zero-point terms, HSE06 was 0.35 eV off on average (16% of their size). That missed our marks, but beat predicting no change between like cases. The others' mean misses were: HISS 0.36 eV (17%), r²SCAN 0.39 eV (18%). At the Si and Ge of a channel, its barriers counted from H₂ in the gas were on average 0.33 eV too low (21%), and its energies to free an H atom 0.48 eV too high (18%). Some of the measured barriers count from H₂ dissolved in the oxide, which could move that first error by 0.1 eV (6%) either way. Those are all in Si, SiGe, SiC or SiO₂, and no other material's, passivant's or step's energy was checked. r²SCAN's anharmonic X–H stretches were on average 2.6% from 12 measured ones, some of them on free surfaces. That failed our check, as it did no better between like cases than predicting no change. Against 10 measured levels of dangling bonds at Si and SiC under SiO₂, HSE06 was 0.58 eV off on average (28% of the gap). That failed our check, as it did no better between like cases than predicting no change. On Si its +1/0 levels were on average 0.31 eV too low (28%), and its 0/−1 levels 0.13 eV too high (12%). On SiC those of a C adatom over a second-layer C, which may not be the measured centre, were 2.01 eV too high (62%). Against 46 measured levels of main-group defects in bulk crystals, placed in the middle of such stacks' channels, HSE06 gave a value for 43, and was 0.13 eV off on average (7% of the gap). That missed our marks, but beat predicting no change between like cases. Against 24 measured levels of transition metals placed likewise, HSE06 was 0.18 eV off on average (13% of the gap). That passed our check. Against 9 measured levels in insulators, which are less surely assigned, HSE06 gave a value for 7, and was 0.54 eV off on average (8% of the insulator's calculated gap), mostly too low. That missed our marks, but beat predicting no change between like cases. Against 36 measured valence offsets at insulators, HSE06 was 0.73 eV off on average (36% of their size), mostly too low. That missed our marks, but beat predicting no change between like cases. HSE06's isotropic hyperfine couplings were a median of 22% from 9 measured ones. That missed our marks, but beat predicting no change between like cases. A 4×4 k-mesh moved r²SCAN's formation energies of seven defects by up to 0.03 eV (about 1%) in a stack on Si that is 12 Å wide, and a Si vacancy's by 0.18 eV (about 5%) in one of 11 Å. The search for forms had one round unless the method says two, and it can miss a lower one, above all in a glass. After one round, a harder search put some charge over 0.1 eV lower in r²SCAN in 18 of 70 random defects, by 0.55 eV on average (19% of those formation energies) and up to 1.3. After two, a third round did so in 8 of 50 others, by 0.47 eV on average (23% of those formation energies) and up to 1.0. A state with fewer than two unpaired electrons had our DFT code's light search for lower electronic states, and its standard one lowered none of 180 such states. In 139 defects, VASP's r²SCAN levels on the same structures differed by 0.02 eV on average (0.8% of the first layer's HSE06 gap). In 73 cases drawn at random, a wider search from another seed found a passivated form over 0.1 eV lower in r²SCAN for 21, by up to 3.44 eV (74% of its binding energy). In 69 cases, VASP's r²SCAN binding energy on the same structures differed by 0.03 eV on average (0.5%).", "notes": ["Bare: At a level outside the gap of Si₀.₇₅Ge₀.₂₅, one of the two charges would in time give its carrier to those bands. It stays at the defect here, since this thin cell's gap is wider or its own atoms hold it.", "With the passivant: None of the other charges that were tried gave HSE06 a deep level in that range. This cell can't show a shallow level."], "conventions": "Edges, levels and orbitals count from each functional's own valence edge of Si₀.₇₅Ge₀.₂₅, where that layer comes nearest to the bare defect. A built-in field makes that edge vary with depth, which moves any energy that changes the charge. A binding energy is what it takes to remove the passivant, and a reaction energy is negative where passivation gives energy off. A solid element has its r²SCAN structure, a dense k-mesh, and no spin unless it's Cr, Mn, Fe, Co or Ni. An energy at an edge or at mid-gap has the Fermi level there in Si₀.₇₅Ge₀.₂₅, and each defect in its lowest held charge. Atoms keep their numbers in the clean stack, added ones follow those, and z runs across the layers. Each near atom is at its periodic image nearest the defect, so a bond may cross the cell's edge. An IAO charge is an atom's charge in our DFT code's intrinsic atomic orbitals.", "band_edges_eV": {"HSE06": {"Si₀.₇₅Ge₀.₂₅": {"valence": 0.0, "conduction": 0.91}, "amorphous SiO₂": {"valence": -3.74, "conduction": 3.73}}, "HISS": {"Si₀.₇₅Ge₀.₂₅": {"valence": 0.0, "conduction": 1.17}, "amorphous SiO₂": {"valence": -4.27, "conduction": 4.28}}, "TASK": {"Si₀.₇₅Ge₀.₂₅": {"valence": 0.0, "conduction": 0.84}, "amorphous SiO₂": {"valence": -3.57, "conduction": 4.93}}, "r²SCAN": {"Si₀.₇₅Ge₀.₂₅": {"valence": 0.0, "conduction": 0.57}, "amorphous SiO₂": {"valence": -3.14, "conduction": 3.22}}, "G₀W₀ from HSE06, in the bulk crystal, on HSE06's scale, with no like correction to the defect's levels": {"known_error": "G₀W₀'s edges aren't shown to be better than the hybrids'. It has no vertex terms or vibrations, its gap of Si is 1.41 eV, or 26% over the 1.12 measured at room temperature, and a start from r²SCAN made seven crystals' gaps 6 to 15% narrower.", "Si₀.₇₅Ge₀.₂₅": {"valence": -0.55, "conduction": 0.63}}}, "reaction_energy_at_mid-gap_eV": {"exchanging atoms with N₂ molecules and Si": {"HSE06": -1.49, "HISS": -1.51, "r²SCAN": -1.52}}, "effect on the gap of Si₀.₇₅Ge₀.₂₅": {"bare, it has a deep level in the gap; with the passivant, it is neutral across the gap": ["HSE06", "HISS", "r²SCAN"]}, "lowest_held_charges_as_the_Fermi_level_rises_through_that_gap": {"bare": {"HSE06": ["0", "−1"], "HISS": ["0", "−1"], "TASK": ["0", "−1"], "r²SCAN": ["0", "−1"]}, "passivated": {"HSE06": ["0"], "HISS": ["0"], "r²SCAN": ["0"]}}, "charge_transition_levels_eV": {"bare": {"+1/0": {"HSE06": -0.12, "HISS": -0.05, "TASK": -0.42, "r²SCAN": -0.34}, "0/−1": {"HSE06": 0.79, "HISS": 1.11, "TASK": 0.63, "r²SCAN": 0.56}}, "passivated": "No deep level was found."}, "agreement_of_the_functionals": {"all_give_the_reaction_with_the_elements_one_sign": true, "all_give_one_effect_on_the_gap": true}, "bare_at_mid-gap_in_HSE06": [{"charge": "0", "net_spin_moment_mu_B": 1, "atoms": [{"atom": "Si102", "bonds_angstrom": {"Si94": 2.317, "Si97": 2.336, "Ge91": 2.355}, "bond_angles_degrees": [108.2, 108.4, 113.1], "iao_charge": -0.09, "iao_charge_in_the_clean_stack": 0.02}], "largest_move_of_a_host_atom_angstrom": {"within 5 Å": 0.11, "beyond": 0.06}, "hirshfeld_spins": {"Si102": 0.57}, "hyperfine_couplings_MHz": [{"atom": "Si102", "isotope": "Si-29", "isotropic": -332.4, "principal_values": [-475.3, -261.7, -260.3]}, {"atom": "Si81", "isotope": "Si-29", "isotropic": -33.1, "principal_values": [-42.6, -29.4, -27.5]}, {"atom": "Si86", "isotope": "Si-29", "isotropic": -21.9, "principal_values": [-31.5, -17.6, -16.7]}, {"atom": "Si97", "isotope": "Si-29", "isotropic": -15.6, "principal_values": [-22.4, -13.3, -11.1]}], "localised_orbitals": [{"eV": -0.49, "spin": "up", "filling": 1.0, "share_on_the_near_atoms": 0.43, "largest_shares": {"Si102": 0.21, "Ge91": 0.04, "Si81": 0.04, "Si94": 0.03}}, {"eV": 1.13, "spin": "down", "filling": 0.0, "share_on_the_near_atoms": 0.51, "largest_shares": {"Si102": 0.27}}], "included_correction_for_periodic_images_eV": 0.0}], "passivated_in_HSE06": [{"charge": "0", "net_spin_moment_mu_B": 0, "atoms": [{"atom": "N209", "bonds_angstrom": {"Si97": 1.744, "Si94": 1.79, "Ge91": 1.98}, "bond_angles_degrees": [113.6, 116.2, 123.2], "iao_charge": -1.0}], "new_bonds_angstrom": {"Ge91–N209": 1.98, "Si94–N209": 1.79, "Si97–N209": 1.74}, "largest_move_of_a_host_atom_angstrom": {"within 5 Å": 0.73, "beyond": 0.41}, "included_correction_for_periodic_images_eV": 0.0, "near_atoms_angstrom": {"N209": [0.0, 0.0, 0.0], "Si97": [1.12, -1.11, 0.74], "Si94": [-1.46, -0.73, -0.75], "Ge91": [0.86, 1.65, -0.68], "O197": [0.55, -1.67, 2.15], "O108": [2.63, -0.49, 0.78], "O107": [1.52, -2.43, -0.11], "Si86": [-0.54, -2.2, -2.33], "Si81": [2.3, 0.58, -2.24], "Si101": [-2.71, -2.27, 0.61], "Si85": [-3.05, 0.64, -1.95], "Si90": [3.62, -0.46, -0.6], "O152": [-2.54, 0.95, 2.55], "Si73": [0.89, -0.79, -3.54], "Si89": [0.72, -3.58, -0.95], "Si88": [-0.52, 3.22, -1.98], "Si99": [2.51, 2.95, 0.63]}}], "charges_tried_and_not_held_with_the_passivant": {"r²SCAN": {"+2": "a hole lay in the stack's own filled states, wholly or in part", "−1": "an electron lay in the stack's own empty states, wholly or in part", "−2": "an electron lay in the stack's own empty states, wholly or in part"}}, "run_times": ["r²SCAN relaxation in our DFT code, 10 runs (207 to 208 atoms): 37 to 158 s each on 16 vCPUs (AMD EPYC).", "search of the defect's forms with the learned potential PET-MAD, 2 runs (207 atoms): 171 to 213 s each on 16 vCPUs (AMD EPYC).", "r²SCAN single point with a search for lower states in our DFT code, 4 runs (207 to 208 atoms): 97 to 159 s each on 16 vCPUs (AMD EPYC).", "r²SCAN rough single points on the proposed forms in our DFT code, 4 runs (207 atoms): 13 to 96 s each on 16 vCPUs (AMD EPYC, Intel Xeon).", "HSE06 relaxation in our DFT code, 4 runs (207 to 208 atoms): 185 to 458 s each on 16 vCPUs (AMD EPYC).", "HSE06 single point with a search for lower states in our DFT code, 2 runs (207 to 208 atoms): 30 to 34 s each on one H100.", "HSE06 single point with a search for lower states in our DFT code, 3 runs (207 atoms): 29 to 36 s each on one H200.", "HISS single point with a search for lower states in our DFT code, 4 runs (207 to 208 atoms): 46 to 76 s each on one H200.", "TASK single point with a search for lower states in our DFT code, 4 runs (207 to 208 atoms): 89 to 155 s each on 16 vCPUs (AMD EPYC).", "r²SCAN relaxation in our DFT code, 14 runs (207 to 208 atoms): 11 to 19 s each on one H100.", "r²SCAN single point with a search for lower states in our DFT code, 4 runs (207 atoms): 11 to 24 s each on one H100.", "HSE06 relaxation in our DFT code, 2 runs (207 atoms): 17 to 23 s each on one H100.", "HISS single point with a search for lower states in our DFT code (207 atoms): 45 s on one H100."]}